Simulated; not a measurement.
{"formula": "Rb4VF6", "space_group": "R-3c", "property": "Bader charges", "method": {"name": "r²SCAN+U (U = 1 eV on V), with Bader's analysis of the density", "program": "our DFT code", "known_error": "In our tests on over 100 crystals, our DFT code's and VASP's mean charges of an element differed by 0.01 e in the median, and by about 0.3 e at most, in perchlorates, where our DFT code's match a calculation with all the electrons."}, "notes": ["A Bader charge is not an oxidation state: in a salt it's usually smaller, and in an alloy it also counts how the atoms share the space.", "Our own script averages the atoms' charges, and gives any maximum of the density on a bond between two like atoms of a non-metal or metalloid to those atoms.", "The remaining notes are on the crystal's structure and ground state.", "In our tests on five chlorides and bromides, the gap in r²SCAN with a U was up to 1.5 eV too narrow. We have tested no fluoride, whose gap may be several eV too narrow.", "r²SCAN+U can choose the wrong magnetic order, or give one to a crystal that really has none."], "caution": "The crystal's structure or ground state is in some doubt; see the notes after the results.", "values": {"mean_charges_e": {"Rb": 0.89, "V": 1.59, "F": -0.86}, "mean_basin_volumes_Å3": {"Rb": 25.5, "V": 10.1, "F": 16.0}}, "structure": {"cell": {"a": 10.486, "c": 13.283}, "sites": [["Rb", "6a", 0, 0, 0.25], ["Rb", "18e", 0.3646, 0, 0.25], ["V", "6b", 0, 0, 0], ["F", "36f", 0.0207, 0.1734, 0.408]], "relaxed_in": "r²SCAN+U (U = 1 eV on V)", "starting_structure": "a calculated one from the Alexandria database"}, "ground_state": {"method": "r²SCAN+U", "program": "our DFT code", "energy_above_hull_meV_per_atom": 14, "magnetic_order": "antiferromagnetic", "kind_of_order_is_decided_in_this_method": false}, "notes_on_the_results": {"notes": ["The remaining notes are on the crystal's structure and ground state.", "The magnetic order is undecided, since the lowest states are too close to rank with confidence.", "The gap depends on the order: in r²SCAN+U and on the same k-points, another state, with a net moment of 3.0 μB per formula unit, has a gap that is 0.05 eV narrower."]}, "run_times": {"this_property": ["Our DFT code, r²SCAN+U single point with Bader charges (22 atoms, 108 k-points, spin-polarised): 32 s on 16 vCPUs (Intel Xeon)."]}}